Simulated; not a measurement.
{"formula": "MgSe", "space_group": "R3m", "property": "lattice thermal conductivity", "of": {"temperature_K": 300}, "method": {"name": "the phonons' Boltzmann equation with three-phonon, four-phonon and isotope scattering, and wave-like tunnelling between branches, on forces from r²SCAN+rVV10", "program": "Our DFT code, phono3py 4.13 and FourPhonon 1.3, with our own scripts for the force constants", "known_error": "In our test of r²SCAN near 300 K on 44 crystals that are bonded in three dimensions, it lay typically 13% above single crystals' measured values and 50% above polycrystals', and one in ten was off by a factor of 2."}, "notes": ["The conductivity is a mean over directions, for the perfect lattice as it is at 0 K, whether or not that survives to this temperature.", "The force constants were fitted to the forces in 186 randomly displaced supercells, with Born charges found by perturbation theory in our DFT code with r²SCAN.", "The strongest bonds set the cubic forces' share, which says little of a loosely held atom.", "The carriers' medians are weighted by the heat that each mode carries, and that of the free path needn't be the product of the other two. These medians follow whichever modes still carry the heat, so more scattering can raise them.", "Branches are counted from the lowest at each wavevector.", "The phonons' mesh has 2,025 wavevectors, and a listed mode's share of the heat is that of all its equivalent wavevectors together. The modes nearest Γ also stand for the longer waves that the mesh misses, so their shares, and those of the lowest frequencies, depend on the mesh. The four-phonon rates are sampled at random, so the lifetime and share of a mode that is scattered mostly that way can be far off.", "The grains' walls are taken to scatter every phonon. The values by axis within one grain have the bulk crystal's tunnelling.", "An element's sites are numbered in the order in which the structure lists them.", "Wavevectors q are in the reciprocal axes of the conventional cell.", "The remaining notes are on the crystal's structure and ground state.", "The gap in r²SCAN+rVV10 is typically 20 to 30% too narrow, by our tests."], "values": {"conductivity_W_per_m_K": 20, "conductivity_by_axis_W_per_m_K": {"a": 20, "b": 20, "c": 19}, "isotopically_pure_conductivity_W_per_m_K": 22, "conductivity_in_100_nm_grains_W_per_m_K": 10, "conductivity_by_axis_within_one_100_nm_grain_W_per_m_K": {"a": 10, "b": 10, "c": 9.3}, "frequency_below_which_heat_is_carried_in_100_nm_grains_cm-1": {"50%": 74, "90%": 125}, "percent_of_heat_by_the_lowest_three_branches_in_100_nm_grains": 45, "lattice_thermal_diffusivity_mm2_per_s": 14, "isochoric_heat_capacity_MJ_per_m3_K": 1.46, "heat_carriers": {"median_free_path_nm": 79, "median_speed_km_per_s": 2.3, "median_lifetime_ps": 32, "percent_of_heat_capacity_that_carries_half_the_heat": 3.5}, "frequency_below_which_heat_is_carried_cm-1": {"50%": 58, "90%": 104}, "percent_of_heat_by_frequency_cm-1": {"0 to 20": 11, "20 to 40": 23, "40 to 60": 18, "60 to 80": 22, "80 to 100": 15, "100 to 120": 5, "120 to 140": 3, "over 140": 3}, "percent_of_heat_by_branch": {"1": 16, "2": 21, "3": 24, "4": 9, "5": 8, "6": 7, "7 to 18": 15}, "modes_that_carry_the_most_heat": [{"branch": 3, "at": "q = (1/15, 0, 0)", "equivalent_wavevectors": 6, "frequency_cm-1": 29, "speed_km_per_s": 4.8, "lifetime_ps": 230, "percent_of_heat": 4.3}, {"branch": 3, "at": "q = (0, 0, 1/3)", "equivalent_wavevectors": 2, "frequency_cm-1": 18, "speed_km_per_s": 5.1, "lifetime_ps": 720, "percent_of_heat": 2.8}, {"branch": 3, "at": "q = (1/15, 0, 1/3)", "equivalent_wavevectors": 6, "frequency_cm-1": 34, "speed_km_per_s": 4.8, "lifetime_ps": 140, "percent_of_heat": 2.2}, {"branch": 3, "at": "q = (0, 1/15, 1/3)", "equivalent_wavevectors": 6, "frequency_cm-1": 32, "speed_km_per_s": 4.5, "lifetime_ps": 160, "percent_of_heat": 2.2}, {"branch": 2, "at": "q = (1/15, 0, 0)", "equivalent_wavevectors": 6, "frequency_cm-1": 14, "speed_km_per_s": 2.2, "lifetime_ps": 380, "percent_of_heat": 1.5}, {"branch": 2, "at": "q = (0, 1/15, 1/3)", "equivalent_wavevectors": 6, "frequency_cm-1": 17, "speed_km_per_s": 2.3, "lifetime_ps": 310, "percent_of_heat": 1.2}, {"branch": 2, "at": "q = (1/15, 0, 1/3)", "equivalent_wavevectors": 6, "frequency_cm-1": 16, "speed_km_per_s": 2.6, "lifetime_ps": 240, "percent_of_heat": 1.1}, {"branch": 1, "at": "q = (0, 1/15, 1/3)", "equivalent_wavevectors": 6, "frequency_cm-1": 16, "speed_km_per_s": 2.4, "lifetime_ps": 280, "percent_of_heat": 1.1}], "heat_capacity_weighted_anharmonic_linewidth_percent_of_frequency": 0.71, "cubic_forces_at_classical_thermal_displacements_percent_of_harmonic": 22, "four_phonon_percent_of_heat_carrying_phonons_scattering": 17, "tunnelling_percent_of_conductivity": 0}, "structure": {"cell": {"a": 4.202, "c": 30.66}, "sites": [["Mg", "3a", 0, 0, 0], ["Mg", "3a", 0, 0, 0.2218], ["Mg", "3a", 0, 0, 0.4443], ["Se", "3a", 0, 0, 0.0838], ["Se", "3a", 0, 0, 0.3058], ["Se", "3a", 0, 0, 0.5281]], "relaxed_in": "r²SCAN+rVV10", "starting_structure": "a calculated one from the Alexandria database"}, "ground_state": {"method": "r²SCAN+rVV10", "program": "our DFT code", "energy_above_hull_meV_per_atom": 20, "magnetic_order": "none"}, "repeats": [{"of": "the phonons' Boltzmann equation", "report": ["Lattice thermal conductivity at 300 K: 20.5 W/(m K), as a mean over directions. phono3py solved the phonons' Boltzmann equation with three-phonon and isotope scattering, and FourPhonon's rates of four-phonon scattering. The force constants were fitted to the forces of VASP's r²SCAN+rVV10 in 186 randomly displaced supercells, with Born charges found by perturbation theory in our DFT code with r²SCAN. VASP repeated the displaced supercells, on our DFT code's structure, and its restoring forces differ by 0.5%. The whole fit was made again, to its forces alone.", "It is 20.7 in the plane of a and b, and 19.9 along c.", "The heat capacity is 1.46 MJ/(m³ K). In displacements as large as classical thermal motion's, the cubic forces are 22% of the harmonic ones. The strongest bonds set that figure, which says little of a loosely held atom. Over all the modes, most of which carry little heat, the phonons' widths are on average 0.7% of their frequencies. Four-phonon collisions make 17% of the scattering of those that carry the heat.", "Half of the heat is carried by phonons below 58 cm⁻¹, and nine tenths below 104, in a spectrum that reaches 344 and whose widest gap runs from 171 to 265. Half is carried by free paths of over 82 nm, in modes that hold 3.3% of the heat capacity. Half is carried by phonons that are faster than 2.3 km/s, and half by those that live longer than 32 ps. These medians follow whichever modes still carry the heat, so more scattering can raise them.", "It would be 23% higher without four-phonon scattering, 9% higher with one isotope of each element, and 2% lower by relaxation times, which treat every collision as resisting the flow. Tunnelling between modes gives under 0.5% of it. Our own correction for the longest sound waves, which phono3py's mesh samples poorly, gives 8% of it. In grains of 100 nm, whose walls scatter every phonon, it is 10.1 W/(m K), or 49% as much.", "Any Born charges are our DFT code's, and the same programs solved the Boltzmann equation for both."], "run_times": {"this_calculation": ["phono3py and FourPhonon, phonon Boltzmann transport with three-phonon scattering and randomly sampled four-phonon processes, after a fit of force constants to given forces (6 atoms, 2,025 three-phonon q-points): 3.9 min on 16 vCPUs (Intel Xeon)."]}}], "notes_on_the_results": {"notes": ["The conductivity would be 24% higher without four-phonon scattering, and 3% lower in the relaxation-time approximation.", "Our own correction for the longest sound waves, which phono3py's mesh samples poorly, gives 7% of the conductivity.", "By the fitted force constants, the lowest optical mode at Γ is 51 cm⁻¹, moving the atoms mostly perpendicular to c, with 77% of its kinetic energy on Se (51% on Se2 and 15% on Se1) and 23% on Mg (15% on Mg1); and the lowest mode of the waves that double the cell, at q = (0, 0, 3/2), is 32 cm⁻¹, moving the atoms mostly perpendicular to c, with 77% of its kinetic energy on Se (45% on Se1 and 28% on Se2) and 23% on Mg (13% on Mg3). Under 40 cm⁻¹ the fit can be off by tens of cm⁻¹, and can hide a weak instability.", "A separate calculation of its harmonic spectrum, by frozen waves, found no imaginary mode at its own wavevectors.", "The remaining notes are on the crystal's structure and ground state.", "The crystal lies 20 meV per atom above another structure of this formula, a measured one (COD 9008673) in space group Fm-3m."]}, "run_times": {"this_property": ["Our DFT code, r²SCAN+rVV10 single point, 94 runs: from 7 s (30 atoms, 8 k-points) to 33 s (30 atoms, 36 k-points) on 16 vCPUs (AMD EPYC), summing to 19 min.", "Our DFT code, r²SCAN+rVV10 single point, 96 runs: from 17 s (24 atoms, 2×2×2 k-mesh) to 31 s (24 atoms, 12 k-points) on 4 vCPUs (AMD EPYC), summing to 36 min.", "Our DFT code, r²SCAN DFPT permittivity and Born charges with their ground state (6 atoms, 100 k-points, further k-points of its own for the field's response): 33 s on 4 vCPUs (AMD EPYC).", "phono3py and FourPhonon, phonon Boltzmann transport with three-phonon scattering and randomly sampled four-phonon processes, after a fit of force constants to given forces (6 atoms, 2,025 three-phonon q-points): 4.4 min on 16 vCPUs (Intel Xeon)."]}}